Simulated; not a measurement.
{"fragment": "NH3", "formula": "H3N", "covered_by": "(Cp)*, 3 in the cell, or 1.9 a nm²", "abbreviations": {"Cp": "cyclopentadienyl, C5H5"}, "face": "Rh(111)", "about": "Part of a network of reactions for the thermal atomic layer deposition of Rh on itself. The slab was cut from the crystal at rev-vdW-DF2's lattice (a = 3.811 Å), and is 6.6 Å thick, with its lowest 50% of atoms held. In rev-vdW-DF2's tests of this slab with Cl, CO and an adatom, a finer k-mesh than the energies' moved an energy of adsorption by up to 0.01 eV (0.6%), a wider cell (where the site was the same) by 0.04 eV (2.1%), and more held layers by 0.06 eV (3.0%), where the percentages are of those energies' mean size. The clean slab has no moment in rev-vdW-DF2, but r²SCAN+rVV10 has a magnetic state that is 3 meV an atom lower, which isn't used.", "method": "Plane-wave PAW DFT in our DFT code. rev-vdW-DF2 made the structures and vibrations, from starts that learned potentials proposed, and r²SCAN+rVV10, optB88-vdW and RPBE are single points on those structures. optB88-vdW is close kin to rev-vdW-DF2, so their agreement shows little. RPBE has no dispersion, so it binds large fragments too weakly, to the slab and to each other. A star marks what is adsorbed. Energies are electronic, with no zero-point energy unless they say so. PET-MAD ran with D3 dispersion. The slab is Rh100, with its lowest 50 atoms held, in a cell of 1.57 nm² by 22.5 Å, with a dipole correction. Its k-mesh is 2×2 shifted for structures and 3×3 for energies, which are extrapolated from a Gaussian smearing of 0.2 eV. Each energy had a search for lower electronic states. rev-vdW-DF2's also tested for a magnet, and the other methods have spin only where it found one. In a bond or a structure the slab's atoms are marked (s) and the layer's (l), and z is from the slab's highest atom under the layer alone. Atoms count as bonded within 1.22 times the sum of their covalent radii plus 0.1 Å, and hollows of different stacking aren't told apart. Wavenumbers are with the slab held still, so by the reduced mass the stretch of a bond to one of its atoms is too low, by up to about half where that atom is much the lighter. The layer is held still too, so the stretch of a heavy atom's bond to one of its light atoms can be several times too low. The layer's copies are spectators, and whatever the equation names is added to them. Every structure has that same count, which stay whole on the slab but are arranged anew, and its energy is taken against the layer alone, as its own search arranged it, which needn't be the lowest way. What is added can squeeze the spectators into the rest of a small cell, which can cost more than on a wide face at this coverage. Only a metal atom that is added, bare or in a complex, may bond to spectators, and not if one of its ligands is their like. Any other bond to one counts as another species, and so as another step. Whether such a layer would form, or last at a process's temperature, isn't tested here.", "the_layer_alone_in_rev-vdW-DF2": {"copies_by_their_bonds": {"C to 1 Rh (×5)": 3}}, "known_errors": ["Against 9 binding energies of H, O and small molecules on Ru, Rh and Ir, derived from measurements, the mean absolute error was 0.33 eV (29% of the mean size) in rev-vdW-DF2, 0.49 (43%) in r²SCAN+rVV10, 0.33 (29%) in optB88-vdW and 0.29 (25%) in RPBE. In rev-vdW-DF2, all of them were too strong. RPBE's error is mostly that of NH₃ and two alkanes, which it binds too weakly or not at all. In rev-vdW-DF2, 7 differences between them of over 0.2 eV (0.61 on average) were 25% off, and 100% had the right sign. So rev-vdW-DF2 missed our pass mark (0.2 eV and 25%, with differences under 50% off and 85% right in sign). Trends between faces are barely tested. No measured case had a halogen, a precursor or a large ligand, or was on Mo or a compound.", "That check is of clean faces. Among spectators only two values were checked, water's binding among O on Ru and CO's barrier to burning among O on Rh (with 0.44 of a layer, against the measured 0.5), and the mean absolute error was 0.18 eV (20% of the mean size) in rev-vdW-DF2, 0.33 (37%) in r²SCAN+rVV10, 0.18 (21%) in optB88-vdW and 0.27 (30%) in RPBE. These are too few for a pass.", "A lower arrangement may exist. A fragment that is no step's reactant has seldom had such a start.", "Of 161 random states and tops on covered faces, a search twice as long from another seed found one lower by over 0.1 eV for 29 (18%), by 1.12 eV at most, and only a higher one for 25. It found one for 1 of the 2 that had none.", "In 14 random cases with no spin in the narrower cells, VASP's r²SCAN+rVV10 gave the saddles' heights over their two ends within 0.008 eV of this program's on average (1.0% of their mean size), and 0.04 eV at worst."], "search": "The learned potential PET-MAD relaxed 69 starts, and then 32 changes to the lowest. Another learned potential relaxed the lowest again. DFT relaxed 4 of the proposed structures.", "reaction": "NH3(g) → NH3*", "its_energy_eV": {"covered": {"rev-vdW-DF2": -0.89, "r²SCAN+rVV10": -1.0, "optB88-vdW": -0.9, "RPBE": -0.28, "range": "0.72 eV, 94% of their mean size (0.11 eV without RPBE)", "signs": "agree"}, "clean": {"rev-vdW-DF2": -1.14, "r²SCAN+rVV10": -1.26, "optB88-vdW": -1.13, "RPBE": -0.59}}, "rise_from_the_clean_face_eV": {"rev-vdW-DF2": 0.24, "r²SCAN+rVV10": 0.26, "optB88-vdW": 0.23, "RPBE": 0.31, "range": "0.08 eV, 31% of their mean size (0.03 eV without RPBE)", "signs": "agree"}, "in_rev-vdW-DF2": {"bonded": "N to 1 Rh", "bonded_on_the_clean_face": "N to 1 Rh", "bonds_to_the_slab_Å": {"N1–Rh(s)": [2.14]}, "own_bonds_Å": {"N1–H2": 1.02, "N1–H3": 1.02, "N1–H4": 1.02}, "bader_charge_e": 0.15, "bader_charges_e": {"N1": -0.98, "H2": 0.38, "H3": 0.38, "H4": 0.38}, "work_function_eV": {"the_layer_alone": 4.02, "with_it": 3.67}, "wavenumbers_cm-1": "71 111 114 349 591 592 1091 1565 1567 3303 3431 3432", "to_the_nearest_spectators_Å": ["H3–H(l) 3.82", "H4–H(l) 4.06", "H4–H(l) 4.11"], "structure_Å": "N1 0.00 0.00 2.07; H2 -0.03 0.97 2.41; H3 -0.82 -0.51 2.42; H4 0.86 -0.46 2.40; Rh(s) -0.01 0.01 -0.07; H(l) -3.37 -3.36 2.37; H(l) 4.56 1.20 2.37; H(l) 1.24 -4.55 2.37"}, "notes": ["Some of the clean face's values are from a cell of another width."], "run_times": ["a search for a fragment's layers with the learned potential PET-MAD (160 atoms): 1,438 s on 16 vCPUs (AMD EPYC).", "anneals by molecular dynamics, and relaxations with a learned potential, and not DFT (130 atoms): 100 s on one shared H100.", "relaxations with a learned potential, and not DFT, 2 runs (130 to 134 atoms): 1 s each on one shared H100.", "rev-vdW-DF2 relaxation of a slab in our DFT code, 8 runs (130 to 134 atoms): 118 to 414 s each on 16 vCPUs (AMD EPYC, Intel Xeon).", "rev-vdW-DF2 single point on a slab in our DFT code, with a search for lower electronic states, 4 runs (130 to 134 atoms): 82 to 835 s each on 16 vCPUs (AMD EPYC).", "a search for a fragment's poses with the learned potential PET-MAD (104 atoms): 98 s on 16 vCPUs (AMD EPYC).", "a search for a fragment's poses among spectators with the learned potential PET-MAD (134 atoms): 403 s on 16 vCPUs (Intel Xeon).", "r²SCAN+rVV10 single point on a slab in our DFT code, with a search for lower electronic states, 2 runs (130 to 134 atoms): 356 to 442 s each on 16 vCPUs (AMD EPYC).", "optB88-vdW single point on a slab in our DFT code, with a search for lower electronic states, 2 runs (130 to 134 atoms): 140 to 141 s each on 16 vCPUs (AMD EPYC, Intel Xeon).", "RPBE single point on a slab in our DFT code, with a search for lower electronic states, 2 runs (130 to 134 atoms): 83 to 123 s each on 16 vCPUs (AMD EPYC).", "rev-vdW-DF2 force constants of an adsorbate by finite differences in our DFT code (134 atoms): 768 s on 16 vCPUs (AMD EPYC)."]}